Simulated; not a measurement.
{"formula": "Sr2ZrIrO6", "space_group": "I4/m", "property": "magnetic moments under pressure", "method": {"name": "r²SCAN, from cells of slightly less and more volume with the shape and atoms relaxed, at 0 K", "program": "The DFT code (and the DFT code for the ground state's spin–orbit coupling)", "known_error": "In our tests of r²SCAN on three strongly magnetic metals, the net moment's fall with pressure was within 12% of the measured one in two of them, but three times too small in YFe₂, and in 29 crystals whose d ln m/d ln V was 1 or more, another meta-GGA found no magnetic order in half, and typically differed by a factor of two in the rest."}, "notes": ["The values leave out spin–orbit coupling.", "The remaining notes are on the crystal's structure and ground state.", "Without a U, r²SCAN can turn an insulating oxide or halide with moments into a metal.", "The magnetic orders were compared without spin–orbit coupling, which is strong on Ir, and can change which is lowest.", "r²SCAN can give a metal moments that are too large, or that the real one lacks, and can choose the wrong order."], "caution": "Some of these results are doubtful; see the notes after them.", "values": {"log_moment_slope_with_log_volume": null, "hydrostatic_bulk_modulus_GPa": 177}, "structure": {"cell": {"a": 5.663, "c": 8.141}, "sites": [["Sr", "4d", 0, 0.5, 0.25], ["Zr", "2a", 0, 0, 0], ["Ir", "2b", 0, 0, 0.5], ["O", "4e", 0, 0, 0.2538], ["O", "8h", 0.2142, 0.2959, 0]], "relaxed_in": "r²SCAN", "starting_structure": "a calculated one, made by putting other elements into a structure from the Materials Project or the Crystallography Open Database and relaxing it with the learned potential PET-OMat"}, "ground_state": {"method": "r²SCAN", "program": "The DFT code, and the DFT code for spin–orbit coupling, in r²SCAN's locally collinear form", "energy_above_hull_meV_per_atom": 0, "magnetic_order": "ferromagnetic"}, "notes_on_the_results": {"notes": ["With 2% less and more volume (steps of 0.02 in ln V), and the shape and atoms relaxed, in the same magnetic order, the pressure changes by +3.69 and −3.38 GPa, which is a bulk modulus of 177 GPa. Each 1% of volume changes a by 0.38% and c by 0.24%.", "Its elastic constants didn't settle whether the structure is mechanically stable, and these results are for it with its symmetry kept.", "The remaining notes are on the crystal's structure and ground state.", "The Ir ions lie on a symmetry axis and, by a rough count from the net moment, may have their d level partly filled. Uniform strains that split it led to no clearly lower state, but no run started from a Jahn–Teller distortion that alternates from ion to ion. So r²SCAN could have missed a gap that needs such a distortion, or an order of the orbitals or charges.", "Spin–orbit coupling takes the ground state's largest spin moment from 0.46 to 0.03 μB.", "The run with the coupling was started afresh, and also from larger moments. The starts ended within 0.1 meV per atom of each other, and the first is given.", "With spin–orbit coupling, Ir's spin density can point many ways within each atom, and r²SCAN has no unique form for that. The run with it takes the locally collinear form, which follows the spin's direction at each point. The gap and Ir's spin can depend strongly on that choice, and on the code. The projected form, which is the DFT code's default and takes only the spin along one axis, tends to give narrower gaps, and the multicollinear form wider ones. None is known to be the most accurate."]}, "run_times": {"this_property": ["r²SCAN relaxation in a fixed cell, 7 runs (10 atoms, 9×9×9 k-mesh, spin-polarised): from 21 s to 26 s (both of those: 3 steps) on 16 vCPUs (AMD EPYC), summing to 2.7 min."]}}